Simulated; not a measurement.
{"material": "amorphous Hf₅₈Ta₃₁Nb₁₁ oxide", "family": "amorphous high-κ oxides", "design": {"base": "Hf", "second": "Ta", "second_percent": 31, "third": "Nb", "third_percent": 11, "fourth": null, "fourth_percent": 0, "nitrogen": 0}, "nominal_atomic_percent": {"Hf": 18.07, "Nb": 3.43, "O": 68.85, "Ta": 9.66}, "method": "One cell of this glass, which learned potentials quenched from the melt and DFT then relaxed. One cell's values scatter about the glass's. Springs kept the hot anions from pairing. So fast a quench leaves more disorder than a real glass has, and the composition may really crystallise or unmix. VASP then calculated the cells in r²SCAN+rVV10 at one k-point, without spin. A cell counts as relaxed if no force is over 0.15 eV/Å. A learned potential proposes how the ions follow a strain or a field, and directions in which it slides are pinned. That can leave one cell's modulus a fifth too high. The moduli are Voigt's averages, an upper bound. Neighbours are counted within 1.32 times the cation's usual distance to its three nearest anions, and their means are over the cations. The mean bond length averages each kind of bond's median. The formation energy is from the elements' crystals and molecules, whose runs had their own cutoff and k-meshes, with no correction. The electrons' responses are plain r²SCAN's. The spectrum is of independent electrons on a finer mesh, with the empty bands raised by HSE06's shift. Tauc's line is fitted where α is 30,000 to 200,000 per cm, and no gap is given where it ends well below the cells' lowest transitions. The index is at 633 nm, from ε∞ in a finite field, with that spectrum's dispersion.", "check_against_measurements": {"summary": "Against measurements on dense films and bulk glasses of oxides and oxynitrides, this method's mean error, and its root-mean-square error in a change, were: density 1% low and 5% (45 cases); Young's modulus 18% low and 21% (29 cases); index 1% high and 3% (34 cases); dielectric constant κ 3% low and 37% (76 cases); Tauc gap 13% low and 23% (31 cases, and 1 with no value). Over amorphous materials of all sorts, they were 1% high and 2% for 50 bond lengths, and 1% high and 13% for 53 coordination numbers. No formation energy or thermal conductivity was compared.", "properties": {"density": {"bar": "met", "least_change_taken_as_resolved": "12%"}, "Young's modulus": {"bar": "missed, with an error in a change of 21% (23% among films), against a bar of 11% and 64% for predicting no change", "least_change_taken_as_resolved": "26%"}, "refractive index": {"bar": "missed, with an error in a change of 4.1% among films, against a bar of 3.5% and 19% for predicting no change", "least_change_taken_as_resolved": "7%"}, "dielectric constant κ": {"bar": "missed, with an error in a change of 37% (45% among films), against a bar of 15% and 90% for predicting no change", "least_change_taken_as_resolved": "57%"}, "Tauc gap": {"bar": "missed, with an error in a change of 23%, against a bar of 9% and 39% for predicting no change", "least_change_taken_as_resolved": "26%"}, "mean bond length": {"bar": "missed, with an error in a change of 2.7% among films, against a bar of 2% and 22% for predicting no change", "least_change_taken_as_resolved": "4%"}, "mean coordination number": {"bar": "missed, with an error in a change of 13% (15% among films), against a bar of 10% and 69% for predicting no change", "least_change_taken_as_resolved": "17%"}}}, "atoms_in_the_cell": {"Hf": 18, "Nb": 4, "O": 71, "Ta": 10}, "density_g_per_cm3": 8.047, "youngs_modulus_gpa": 107.154, "mean_coordination": 6.031, "mean_bond_length_angstrom": 2.046, "formation_energy_ev_per_atom": -3.37, "static_dielectric_constant": 17.561, "refractive_index": 2.098, "tauc_gap_ev": 4.662, "bulk_modulus_gpa": 80.204, "shear_modulus_gpa": 41.945, "electronic_dielectric_constant": 4.245, "hse06_gap_between_levels_at_gamma_ev": 4.414, "failures": [], "structure_from_the_learned_potential": {"cubic_cell_side_angstrom": 11.122, "positions_angstrom": {"Hf": [[1.443, 4.068, 10.539], [4.389, 10.933, 1.448], [6.549, 2.481, 3.153], [4.679, 7.821, 4.344], [4.759, 4.587, 5.025], [6.967, 3.854, 8.369], [3.828, 9.677, 9.058], [8.256, 6.506, 9.336], [2.238, 2.378, 2.97], [8.911, 3.395, 0.389], [2.51, 10.267, 3.792], [6.745, 9.956, 3.591], [10.305, 9.426, 8.026], [1.879, 0.8, 6.607], [1.434, 8.415, 5.971], [2.079, 6.868, 8.77], [5.187, 2.722, 0.206], [5.898, 7.62, 0.918]], "Nb": [[6.927, 10.203, 10.633], [9.866, 2.261, 3.48], [9.419, 6.351, 6.216], [1.289, 4.443, 6.688]], "O": [[0.455, 3.013, 3.608], [2.55, 8.441, 10.162], [8.314, 4.452, 9.866], [8.299, 2.84, 4.231], [10.74, 5.1, 5.865], [6.867, 5.924, 1.183], [4.029, 6.964, 0.992], [8.638, 10.221, 0.548], [3.596, 3.757, 3.424], [5.362, 9.041, 10.28], [7.618, 8.035, 10.746], [6.462, 4.647, 3.682], [8.864, 7.403, 2.116], [1.73, 6.126, 10.701], [2.311, 11.067, 8.547], [10.102, 0.64, 4.409], [8.748, 1.657, 10.416], [0.272, 8.429, 1.089], [2.931, 9.255, 1.796], [6.958, 3.022, 1.22], [0.596, 9.545, 4.029], [8.379, 6.384, 4.71], [8.756, 9.813, 6.548], [10.796, 3.796, 11.111], [9.779, 6.651, 10.672], [2.75, 8.197, 4.398], [3.483, 10.902, 10.755], [2.665, 10.119, 5.926], [10.352, 0.261, 8.716], [2.97, 4.282, 5.945], [3.737, 1.554, 6.96], [0.974, 8.503, 8.027], [5.899, 0.585, 11.02], [4.597, 10.096, 3.568], [4.248, 6.021, 3.555], [6.243, 8.742, 5.363], [1.226, 2.401, 9.266], [9.374, 7.526, 7.964], [7.621, 10.238, 8.914], [6.313, 5.825, 9.195], [5.3, 10.578, 7.706], [2.516, 0.538, 2.191], [6.221, 7.741, 2.968], [6.556, 11.098, 5.536], [7.152, 0.639, 3.02], [5.673, 4.62, 6.976], [4.818, 6.549, 5.876], [4.51, 4.475, 0.778], [3.69, 5.629, 8.713], [8.35, 5.343, 7.439], [10.516, 8.011, 5.705], [0.52, 0.522, 0.119], [6.568, 7.9, 7.795], [6.111, 9.673, 1.482], [0.202, 10.431, 6.474], [1.128, 4.917, 8.529], [1.995, 3.883, 1.484], [6.894, 2.085, 7.385], [5.655, 3.066, 9.509], [2.197, 1.083, 4.599], [0.908, 2.63, 6.597], [3.098, 2.386, 10.883], [5.422, 2.5, 4.968], [9.637, 1.862, 1.733], [3.808, 8.0, 7.936], [8.662, 9.434, 3.808], [1.874, 6.477, 2.195], [4.799, 1.702, 2.081], [10.17, 9.319, 10.047], [9.0, 4.542, 2.227], [1.77, 6.551, 6.649]], "Ta": [[7.815, 5.821, 2.813], [2.009, 1.003, 10.153], [9.579, 8.171, 0.567], [5.102, 6.406, 7.817], [5.523, 1.282, 6.47], [3.339, 5.231, 2.024], [10.063, 9.944, 4.891], [6.86, 9.587, 7.002], [9.923, 0.213, 10.494], [2.08, 7.83, 0.875]]}}, "structure_relaxed_by_dft": {"cubic_cell_side_angstrom": 11.045, "positions_angstrom": {"Hf": [[1.47, 3.983, 10.417], [4.308, 10.774, 1.374], [6.427, 2.453, 3.069], [4.702, 7.75, 4.312], [4.671, 4.527, 5.007], [6.93, 3.822, 8.286], [3.808, 9.605, 8.986], [8.176, 6.521, 9.225], [2.223, 2.303, 2.854], [8.797, 3.339, 0.287], [2.563, 10.207, 3.845], [6.747, 9.885, 3.537], [10.232, 9.549, 8.106], [1.877, 0.914, 6.59], [1.426, 8.393, 5.977], [1.99, 6.822, 8.74], [5.042, 2.653, 0.135], [5.855, 7.538, 0.873]], "Nb": [[6.937, 10.155, 10.575], [9.735, 2.221, 3.293], [9.319, 6.398, 6.137], [1.199, 4.436, 6.659]], "O": [[0.397, 2.922, 3.46], [2.527, 8.363, 10.099], [8.281, 4.44, 9.741], [8.238, 2.831, 4.124], [10.618, 5.126, 5.808], [6.865, 5.844, 1.08], [3.997, 6.873, 0.967], [8.554, 10.17, 0.717], [3.57, 3.679, 3.379], [5.33, 8.997, 10.248], [7.588, 8.025, 10.686], [6.383, 4.585, 3.583], [8.849, 7.27, 2.109], [1.684, 6.059, 10.682], [2.361, 10.929, 8.394], [10.013, 0.667, 4.291], [8.64, 1.541, 10.213], [0.278, 8.427, 1.128], [2.979, 9.132, 1.804], [6.87, 2.943, 1.117], [0.648, 9.52, 4.089], [8.295, 6.32, 4.624], [8.729, 9.845, 6.527], [10.73, 3.545, 10.895], [9.752, 6.665, 10.519], [2.777, 8.146, 4.458], [3.333, 10.817, 10.645], [2.63, 10.113, 5.936], [10.89, 0.346, 9.112], [2.886, 4.279, 5.902], [3.749, 1.624, 6.945], [0.871, 8.483, 8.027], [5.795, 0.547, 10.888], [4.623, 9.956, 3.588], [4.19, 5.96, 3.556], [6.31, 8.63, 5.316], [1.535, 2.448, 8.955], [9.272, 7.613, 7.895], [7.664, 10.123, 8.848], [6.23, 5.789, 9.179], [5.301, 10.523, 7.684], [2.534, 0.435, 2.218], [6.221, 7.601, 2.904], [6.49, 11.001, 5.492], [7.163, 0.65, 2.991], [5.574, 4.549, 6.955], [4.82, 6.49, 5.848], [4.447, 4.416, 0.736], [3.583, 5.548, 8.694], [8.228, 5.407, 7.371], [10.444, 7.989, 5.638], [0.635, 0.698, 0.434], [6.471, 7.848, 7.784], [6.081, 9.591, 1.474], [0.153, 10.509, 6.517], [0.976, 4.925, 8.501], [1.927, 3.888, 1.467], [6.971, 2.072, 7.291], [5.594, 2.992, 9.376], [2.246, 1.146, 4.581], [0.759, 2.656, 6.454], [2.963, 2.287, 10.885], [5.399, 2.477, 4.927], [9.535, 1.652, 1.51], [3.721, 7.928, 7.86], [8.654, 9.357, 3.78], [1.849, 6.444, 2.251], [4.736, 1.634, 2.041], [10.05, 9.42, 10.119], [8.963, 4.387, 2.132], [1.709, 6.522, 6.644]], "Ta": [[7.761, 5.711, 2.74], [1.831, 0.919, 9.972], [9.523, 8.118, 0.588], [5.01, 6.328, 7.794], [5.521, 1.297, 6.454], [3.295, 5.176, 2.013], [10.011, 9.927, 4.898], [6.838, 9.518, 6.96], [9.921, 0.328, 10.817], [2.054, 7.745, 0.888]]}}, "run_times": ["melt and quench on the learned potential PET-MAD-S 1.6 (with VASP's single points, to correct its pressure), 6 runs (96 to 103 atoms): 7,027 to 13,210 s each on 4 vCPUs (AMD EPYC).", "r²SCAN+rVV10 relaxation in VASP, 6 runs (96 to 103 atoms): 538 to 1,290 s each on 16 vCPUs (AMD EPYC, Intel Xeon).", "r²SCAN response to a field in VASP, 4 runs (96 to 103 atoms): 1,152 to 2,852 s each on 16 vCPUs (AMD EPYC, Intel Xeon).", "r²SCAN+rVV10 force constants in VASP, 4 runs (96 to 103 atoms): 725 to 1,122 s each on 16 vCPUs (AMD EPYC).", "r²SCAN+rVV10 elastic constants in VASP, 6 runs (96 to 103 atoms): 979 to 1,627 s each on 16 vCPUs (AMD EPYC, Intel Xeon).", "HSE06 levels in VASP, 4 runs (96 to 103 atoms): 155 to 400 s each on 16 vCPUs (AMD EPYC, Intel Xeon).", "r²SCAN optical spectrum in VASP, 4 runs (96 to 103 atoms): 604 to 1,166 s each on 16 vCPUs (AMD EPYC, Intel Xeon)."]}